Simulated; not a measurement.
{"fragment": "CH4", "formula": "CH4", "face": "C54-TiSi₂(131)", "about": "Part of a network of reactions for the thermal atomic layer deposition of TiSi2 on itself. The slab was cut from the crystal at rev-vdW-DF2's lattice (a = 4.805, b = 8.267, c = 8.541 Å), and is 7.5 Å thick, with its lowest 50% of atoms held and Si and Ti outermost. In rev-vdW-DF2 its surface energy is 10% above that of the lowest face that was tried, (111), at chemical potentials midway between those of the film's equilibria with its two neighbouring solids. In rev-vdW-DF2's tests of this slab with Cl, CO and an adatom, a finer k-mesh than the energies' moved an energy of adsorption by up to 0.01 eV (0.8%), a wider cell (where the site was the same) by 0.008 eV (0.5%), and more held layers by 0.01 eV (0.7%), where the percentages are of those energies' mean size. By rev-vdW-DF2's static energies this ending would take up more Si even at the film's Si-poor limit, so a lone fragment here binds to a face that would probably be partly covered. The film is taken to be this form of the crystal, though it may grow in another, or be amorphous.", "method": "Plane-wave PAW DFT. rev-vdW-DF2 made the structures and vibrations, from starts that learned potentials proposed, and r²SCAN+rVV10, optB88-vdW and RPBE are single points on those structures. optB88-vdW is close kin to rev-vdW-DF2, so their agreement shows little, and RPBE has no dispersion, so it binds large fragments too weakly. A star marks what is adsorbed. Each fragment is alone in its cell on a clean face, where a film that grows is crowded and rough. Energies are electronic, with no zero-point energy unless they say so. The slab is Ti24Si48, with its lowest 36 atoms held, in a cell of 1.11 nm² by 25 Å, with a dipole correction. Its k-mesh is 2×2 shifted for structures and 3×3 shifted for energies, which are extrapolated from a Gaussian smearing of 0.2 eV. Each energy had a search for lower electronic states. rev-vdW-DF2's also tested for a magnet, and the other methods have spin only where it found one. Free molecules and solids were relaxed in rev-vdW-DF2 too, in cells and meshes of their own, and each method has one cutoff for them and the slab. Atoms count as bonded within 1.22 times the sum of their covalent radii plus 0.1 Å, and hollows of different stacking aren't told apart. Wavenumbers are with the slab held still, so by the reduced mass the stretch of a bond to one of its atoms is too low, by up to about half where that atom is much the lighter.", "search": "The learned potential PET-MAD relaxed 32 starts, which were made by docking it at random sites. It then tried 16 changes to the lowest. Another learned potential relaxed 96 more starts. DFT relaxed 3 of the proposed structures.", "known_errors": ["Against 9 binding energies of H, O and small molecules on Ru, Rh and Ir, derived from measurements, the mean absolute error was 0.33 eV (29% of the mean size) in rev-vdW-DF2, 0.49 (43%) in r²SCAN+rVV10, 0.33 (29%) in optB88-vdW and 0.29 (25%) in RPBE. In rev-vdW-DF2, all of them were too strong. RPBE's error is mostly that of NH₃ and two alkanes, which it binds too weakly or not at all. In rev-vdW-DF2, 7 differences between them of over 0.2 eV (0.61 on average) were 25% off, and 100% had the right sign. So rev-vdW-DF2 missed our pass mark (0.2 eV and 25%, with differences under 50% off and 85% right in sign). Trends between faces are barely tested. No measured case had a halogen, a precursor or a large ligand, or was on Mo or a compound.", "A random 75 early fragments were searched again, about three times as hard and from another seed. In rev-vdW-DF2 that found a state over 0.1 eV lower (3% of a mean formation energy) in 6 of them, by at most 0.8 eV. The larger ones among them had had about 50 to 65 starts on PET-MAD, where later ones have 112."], "adsorption_energy_eV": {"reaction": "CH4(g) → CH4*", "rev-vdW-DF2": -0.44, "r²SCAN+rVV10": -0.51, "optB88-vdW": -0.46, "RPBE": -0.04, "range": "0.47 eV, 130% of their mean size (0.07 eV without RPBE)", "signs": "agree"}, "desorption": {"about": "Whole, by detailed balance with an ideal gas, assuming that every collision sticks with no barrier, on 15 sites a nm². It may react sooner. The adsorbate's atoms vibrate harmonically on a rigid slab, with imaginary modes and those under 50 cm⁻¹ raised to that, which understates the entropy of what is loosely bound.", "°C": [200, 300, 400], "rev-vdW-DF2_zero_point_change_on_adsorbing_eV": 0.04, "free_energy_of_adsorption_at_10_Pa_eV": {"rev-vdW-DF2": [0.53, 0.72, 0.91], "r²SCAN+rVV10": [0.46, 0.65, 0.84], "optB88-vdW": [0.51, 0.7, 0.89]}, "log10_rate_constant_per_s": {"rev-vdW-DF2": [9.9, 10.6, 11.0], "r²SCAN+rVV10": [9.2, 10.0, 10.5], "optB88-vdW": [9.8, 10.4, 10.9], "range": [0.7, 0.6, 0.5]}, "unbound_at_this_structure_or_too_weakly_bound_for_a_rate_in": ["RPBE"]}, "in_rev-vdW-DF2": {"bonded": "C to 1 Ti", "bonds_to_the_slab_Å": {"C1–Ti(s)": [2.61]}, "own_bonds_Å": {"C1–H2": 1.09, "C1–H3": 1.09, "C1–H4": 1.11, "C1–H5": 1.11}, "bader_charge_e": -0.02, "bader_charges_e": {"C1": -0.08, "H2": 0.05, "H3": 0.05, "H4": -0.02, "H5": -0.02}, "work_function_eV": {"clean": 4.38, "with_it": 4.01}, "d_band_centre_of_the_bonded_atoms_when_clean_eV": 0.95, "largest_move_of_a_slab_atom_Å": 0.05, "wavenumbers_cm-1": "72 84 102 143 189 483 1181 1316 1358 1450 1536 2785 2886 3022 3081", "structure_Å": "C1 0.00 0.00 2.58; H2 0.75 -0.52 3.19; H3 -0.68 0.59 3.20; H4 0.54 0.72 1.93; H5 -0.61 -0.76 2.05; Ti(s) 0.00 -0.15 -0.02"}, "run_times": ["a search for a fragment's poses with the learned potential PET-MAD (77 atoms): 178 s on 16 vCPUs (AMD EPYC).", "relaxations with a learned potential, and not DFT (77 atoms): 23 s on one shared H100.", "rev-vdW-DF2 relaxation of a slab, 4 runs (72 to 77 atoms): 31 to 208 s each on 16 vCPUs (AMD EPYC, Intel Xeon).", "rev-vdW-DF2 single point on a slab, with a search for lower electronic states, 3 runs (72 to 77 atoms): 14 to 344 s each on 16 vCPUs (AMD EPYC, Intel Xeon).", "r²SCAN+rVV10 single point on a slab, with a search for lower electronic states, 2 runs (72 to 77 atoms): 104 to 133 s each on 16 vCPUs (AMD EPYC, Intel Xeon).", "optB88-vdW single point on a slab, with a search for lower electronic states, 2 runs (72 to 77 atoms): 26 to 31 s each on 16 vCPUs (AMD EPYC).", "RPBE single point on a slab, with a search for lower electronic states, 2 runs (72 to 77 atoms): 40 s each on 16 vCPUs (AMD EPYC, Intel Xeon).", "rev-vdW-DF2 force constants of an adsorbate by finite differences in the DFT code (77 atoms): 269 s on 16 vCPUs (AMD EPYC)."]}